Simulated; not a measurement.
{"formula": "Ti3AuAl2", "space_group": "Cmmm", "property": "magnetic ordering temperature, exchange couplings and magnons", "method": {"name": "r²SCAN linear response, with a classical Monte Carlo", "program": "The DFT code and UppASD 6.0.2"}, "notes": ["The spins are turned slightly, with all the electrons free to relax, and the energy is mapped on E = −Σ J e·e over pairs of unit vectors, so a positive J favours parallel spins.", "The model leaves out anisotropy, which can hold a collinear order against a small gain.", "The Curie–Weiss temperature is much rougher than an ordering temperature, and can have the wrong sign where couplings compete.", "A coupling's neighbours are the number of such pairs that an atom of its first site has, on average.", "An element's sites are numbered as they come in the structure.", "The values leave out spin–orbit coupling.", "The remaining notes are on the crystal's structure and ground state.", "r²SCAN can give a metal moments that are too large, or that the real one lacks, and can choose the wrong order."], "caution": "Some of these results are doubtful; see the notes after them.", "values": {"neel_temperature_K": null, "mean_field_temperature_K": null, "curie_weiss_temperature_K": 296, "model_keeps_the_order": false, "magnon_bandwidth_meV": null, "mean_spins_with_what_they_induce_μB": {"Ti1": 1.15, "Ti2": 1.04}, "chief_couplings": [{"pair": "Ti2–Ti2", "distance_Å": 2.74, "neighbours": 2, "spins": "parallel", "J_meV": 28.0}, {"pair": "Ti2–Ti2", "distance_Å": 3.92, "neighbours": 2, "spins": "parallel", "J_meV": -8.7}, {"pair": "Ti2–Ti2", "distance_Å": 4.0, "neighbours": 1, "spins": "parallel", "J_meV": -9.0}, {"pair": "Ti2–Ti2", "distance_Å": 4.23, "neighbours": 2, "spins": "opposed", "J_meV": -8.0}, {"pair": "Ti1–Ti2", "distance_Å": 2.8, "neighbours": 4, "spins": "parallel", "J_meV": 36.5}, {"pair": "Ti1–Ti2", "distance_Å": 3.92, "neighbours": 2, "spins": "parallel", "J_meV": -9.5}, {"pair": "Ti1–Ti1", "distance_Å": 3.92, "neighbours": 2, "spins": "parallel", "J_meV": -10.8}]}, "structure": {"cell": {"a": 3.922, "b": 11.832, "c": 4.229}, "sites": [["Ti", "2a", 0, 0, 0], ["Ti", "4i", 0, 0.331, 0], ["Au", "2c", 0.5, 0, 0.5], ["Al", "4j", 0, 0.1622, 0.5]], "relaxed_in": "r²SCAN", "starting_structure": "a calculated one from the Open Quantum Materials Database"}, "ground_state": {"method": "r²SCAN", "program": "dft", "energy_above_hull_meV_per_atom": 0, "magnetic_order": "antiferromagnetic"}, "notes_on_the_results": {"notes": ["In this calculation it is a metal.", "All of one atom's couplings add up to: Ti1 +107, Ti2 +96.4 meV. In such a sum each counts as positive where it favours this order. The model fades them out between 12 and 24 Å, and each sum is of the faded ones, though the chief couplings are given whole. In the model, parallel spins lie 12 meV per spin above this order, with the structure held.", "Cooled in UppASD, the model ends in a spiral or canted state, 1.0 meV per spin below this order. That gain is 2.0% of the cooled state's energy. In that state the Ti2–Ti2 pairs at 2.74 Å that are parallel in this order have a mean cosine of +0.68, and the Ti1–Ti2 pairs at 3.92 Å that are parallel in this order have a mean cosine of +0.36.", "In a classical Monte Carlo (UppASD) the cooled state orders at 176 K, against 397 K in mean field. Since that state isn't the collinear order that was calculated, neither of its temperatures is given as a value. Couplings from small turns may not hold so far from the calculated order, so they suggest only that turning some spins would lower it. Moments this small change their size as they turn, which the model leaves out, so the temperatures may be wrong by a factor of two or more.", "The response is on a k-mesh of 648 points, with a smearing of 0.1 eV.", "A metal's distant couplings converge slowly. In our test on 142 metals of up to 16 atoms, by the force theorem, a k-mesh 1.5 times as fine, with the couplings faded out by 36 Å, changed the mean-field temperature by a median 1%. It changed those stiffnesses and magnon speeds that we would give as values by a median 3%, and one in ten by over 14%, and it reversed the order's stability against small turns in 9 of the metals."]}, "run_times": {"this_property": ["r²SCAN single point (12 atoms, 96 k-points, spin-polarised, light settings): 15 s on 4 vCPUs (AMD EPYC).", "r²SCAN single point with exchange couplings (12 atoms, 648 k-points, spin-polarised): 12 min on 16 vCPUs (Intel Xeon).", "UppASD, classical Heisenberg Monte Carlo temperature scan with the model's ground state (6 spins and 5,410 couplings per cell, supercells of some thousands of spins): 7.1 min on 4 vCPUs (AMD EPYC).", "Together these used 3.6 vCPU-hours."]}}